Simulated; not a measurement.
{"material": "amorphous SiO₂/largely crystalline HfO₂ with an oxide layer of 75% Al and 25% Y", "family": "dipole layers between amorphous silica and largely crystalline hafnia", "design": {"dopant": "Al", "codopant": "Y", "share": 25}, "added_cations_1e14_per_cm2": {"Al": 5.44, "Y": 1.81}, "method": "Learned potentials made this structure. NEP89 quenched the two films, and PET-MAD relaxed them, and then, with every mass set to 25 u, melted the middle of the stack at 5000 K, held it at 3200 K for 4.5 ps, cooled it to 1400 K in 9 ps and then to 100 K, and relaxed it. r²SCAN at 500 eV (PAW, Γ point, dipole correction) then relaxed it for up to 12 steps, towards 0.12 eV/Å. Atoms tagged 0 stayed where the potentials put them, and those tagged 2 moved as one body. The undoped stacks' and crystalline oxides' values were calculated beforehand in the DFT code, with the same PAW files. A threshold shift is the vacuum step of a blank, which is the same stack with a layer of HfO₂, less this stack's.", "check_against_measurements": "This method missed its check: for six elements, differences between mean shifts were 0.32 V off, where 0.25 was allowed and predicting no change gives 0.44. That supports a large change's direction, and not its size. The other quantities are unchecked. Measured with Al alone, in other stacks: +40 mV for each 10¹⁴/cm² (Suarez-Segovia et al., IEEE Electron Device Letters), and +0.12 V for 0.56 nm of its oxide (Zheng et al., IEEE Transactions on Electron Devices, 2022). Measured with Y alone, in other stacks: −0.14 V for 0.1 nm of its oxide, and −0.22 V for 0.7 nm (Zheng et al., IEEE Transactions on Electron Devices, 2022).", "limits": "There is no silicon channel, gate metal or fixed charge, and the layer was put at the interface by hand. The potentials have no explicit long-range electrostatics. PET-MAD's energies favour large dipoles more than r²SCAN's do, so it probably exaggerates differences between layers. The slab's free faces can set its gap. The melt's height is fixed by an assumed volume for each oxide, which the added thickness mostly repeats.", "note": "This is one small glass. Its step scatters from glass to glass by 0.6 to 1.2 V, depending on the layer, so only the mean of many is a prediction. A state's shares are as the DFT code divides it among the atoms, and another division would give other shares.", "zero_of_the_shifts": "The blank only adds HfO₂ to HfO₂, which should shift nothing, yet its vacuum step lies 0.26 ± 0.05 V from that of the stack with no layer, for an unknown cause. So the zero of these shifts is unsure by about that much, and those from the blank were mostly more negative than the measured ones. This layer's mean shift is negative from the blank and positive from the stack with no layer, so the calculation doesn't show which way it moves a threshold.", "threshold_shift_of_all_cells_V": {"mean": -0.074, "standard_error": 0.081, "cells": 128, "mean_from_the_stack_with_no_layer": 0.19}, "r2SCAN": {"vacuum_step_hafnia_less_silica_eV": -0.556, "slab_gap_eV": 4.493, "highest_filled_state_shares": {"O": 0.96, "Si": 0.0, "Hf": 0.04, "Al": 0.0, "Y": 0.0}, "lowest_empty_state_shares": {"O": 0.68, "Si": 0.22, "Hf": 0.03, "Al": 0.07, "Y": 0.01}, "threshold_shift_V": -0.471, "largest_force_left_eV_per_angstrom": 0.114, "dopants": {"Al": {"effective_coordination_number": 3.88, "oxygen_bond_angstrom": 1.764, "share_of_its_oxygens_on_Si": 0.37, "share_of_its_oxygens_on_Hf": 0.58}, "Y": {"effective_coordination_number": 6.6, "oxygen_bond_angstrom": 2.343, "share_of_its_oxygens_on_Si": 0.14, "share_of_its_oxygens_on_Hf": 0.86}}, "Si_O_Si_bridges": 43, "oxygens_on_one_Si": 10, "O_O_bonds": 0}, "structure_from_the_learned_potentials": {"cell_angstrom": [10.5, 10.5, 29.0], "elements": "O Si O Si O O O O O O Si O Si O O O O Si O Si O O O Si O O Si O O O O Si Si Si O O Si O Si O O O O O O O Si Si Si O Si O Si Si O Si O O O O Si O Si Si O O O O O O Si O O Hf O O O O O O O Hf O O Hf O O Hf Hf Hf Hf O O O O O Hf O O O O O Hf O Hf Hf Hf O Hf O Hf Hf O O O Hf O Hf Hf O O O O Hf O O O O O O Hf O O Hf O O Hf O O Hf Hf O O O O O O O Al O O O Y O Al O Al O Al Y O Al O Al", "tags": "10001100010110110101101110011001111100011100111000100111100001000000010011211212221112221112221121211221212112211211211221221222211222112112221111111111111111111111", "positions_angstrom": [[1.601, 3.338, 10.363], [8.499, 0.38, 6.688], [6.005, 5.307, 8.28], [9.253, 5.872, 7.223], [5.871, 1.44, 12.661], [6.824, 4.011, 10.336], [2.183, 1.842, 8.469], [8.112, 10.235, 8.131], [0.698, 2.908, 6.548], [6.463, 8.866, 9.489], [9.8, 2.844, 7.396], [2.914, 5.672, 11.291], [1.02, 1.975, 9.603], [5.594, 0.103, 7.662], [2.897, 3.534, 12.583], [10.202, 10.235, 13.12], [1.512, 9.627, 8.137], [3.334, 9.042, 11.46], [10.091, 1.973, 8.732], [7.291, 8.488, 10.819], [4.261, 3.835, 10.008], [7.318, 10.379, 5.676], [6.482, 0.847, 10.132], [2.957, 4.074, 10.969], [6.762, 9.463, 11.981], [7.854, 5.862, 6.391], [1.434, 7.113, 6.374], [2.019, 9.537, 12.232], [2.842, 8.418, 10.062], [1.994, 0.681, 6.108], [9.397, 4.352, 7.762], [10.038, 10.401, 14.783], [0.93, 0.223, 12.197], [1.442, 3.08, 13.248], [9.312, 9.103, 15.386], [0.186, 3.943, 12.673], [5.011, 2.874, 6.473], [5.503, 6.865, 6.173], [4.252, 7.87, 6.181], [7.356, 6.768, 10.797], [6.143, 3.704, 14.505], [0.75, 0.763, 10.655], [9.069, 6.907, 8.486], [4.816, 9.271, 5.465], [10.165, 6.381, 13.626], [3.134, 6.169, 13.95], [8.986, 6.914, 10.113], [2.5, 8.381, 8.529], [2.096, 2.129, 6.864], [8.59, 2.023, 6.666], [3.864, 6.278, 12.521], [5.71, 4.23, 5.892], [5.738, 3.947, 9.157], [9.786, 5.305, 12.556], [9.801, 5.826, 10.965], [5.851, 0.305, 11.56], [6.785, 5.436, 17.771], [1.685, 7.072, 7.993], [0.053, 6.23, 6.255], [9.991, 10.393, 6.382], [1.025, 9.971, 6.607], [4.103, 7.872, 12.237], [6.66, 10.376, 8.844], [6.28, 5.552, 6.679], [3.852, 8.416, 7.648], [5.303, 1.534, 5.591], [3.381, 3.003, 6.439], [5.571, 2.79, 8.018], [1.128, 8.597, 5.779], [1.529, 1.516, 12.933], [5.718, 0.02, 6.039], [2.946, 6.941, 5.688], [1.281, 0.128, 19.874], [8.278, 9.349, 18.214], [6.492, 9.247, 21.715], [4.742, 6.111, 16.282], [6.381, 10.403, 18.074], [6.49, 4.0, 21.717], [10.013, 0.015, 17.935], [8.243, 3.674, 23.527], [8.242, 8.925, 23.528], [4.74, 5.114, 22.01], [4.821, 5.436, 19.791], [2.795, 3.068, 17.325], [8.306, 4.01, 18.065], [9.991, 9.248, 21.712], [1.249, 1.232, 23.475], [8.241, 10.363, 22.002], [3.186, 7.004, 19.457], [1.23, 4.353, 18.056], [2.759, 6.431, 15.885], [9.994, 1.273, 21.521], [4.743, 1.232, 23.474], [2.988, 4.001, 21.717], [4.65, 2.583, 19.409], [8.268, 0.111, 19.839], [4.743, 10.362, 22.003], [4.601, 0.102, 19.829], [1.239, 3.672, 23.535], [5.036, 7.952, 19.769], [6.602, 7.984, 17.619], [6.492, 6.524, 21.525], [2.991, 7.778, 23.107], [7.541, 6.36, 15.241], [2.991, 2.525, 23.102], [1.301, 9.252, 17.762], [9.992, 2.527, 23.103], [9.842, 8.025, 17.762], [10.116, 1.43, 19.363], [1.237, 8.925, 23.529], [1.241, 5.112, 22.01], [10.028, 6.773, 19.425], [1.034, 0.139, 15.515], [2.994, 1.278, 21.515], [8.232, 5.307, 19.864], [2.926, 1.499, 19.394], [4.737, 3.672, 23.531], [6.606, 6.68, 19.458], [2.415, 1.577, 15.943], [9.994, 3.997, 21.716], [8.234, 1.235, 23.472], [9.888, 5.416, 17.922], [1.248, 6.484, 23.479], [1.24, 10.364, 22.002], [6.615, 2.856, 17.762], [2.996, 6.528, 21.523], [2.99, 9.252, 21.72], [9.991, 6.524, 21.525], [8.243, 6.484, 23.48], [3.416, 8.578, 18.048], [6.456, 1.529, 19.323], [6.49, 1.274, 21.516], [4.743, 8.922, 23.528], [6.492, 7.776, 23.107], [4.033, 1.67, 14.914], [1.145, 5.384, 19.862], [9.992, 7.78, 23.104], [2.891, 5.682, 17.968], [8.241, 7.933, 19.682], [6.489, 2.527, 23.1], [8.243, 5.114, 22.007], [4.742, 6.481, 23.484], [8.396, 2.593, 19.495], [1.196, 5.269, 16.129], [8.929, 8.478, 10.588], [2.589, 0.473, 17.632], [1.131, 2.963, 14.891], [1.304, 7.906, 19.346], [9.911, 2.769, 15.679], [1.266, 2.708, 19.46], [10.173, 2.829, 17.467], [4.34, 10.296, 11.262], [9.905, 6.96, 15.701], [8.723, 4.046, 15.714], [5.291, 2.355, 13.981], [8.145, 4.876, 12.807], [6.37, 6.649, 16.477], [9.272, 1.312, 15.035], [6.794, 5.19, 11.612], [4.784, 4.204, 17.877], [5.324, 5.579, 12.398], [4.984, 9.309, 18.611], [1.544, 7.982, 16.189], [7.536, 4.706, 14.586]]}, "structure_after_r2SCAN": {"cell_angstrom": [10.5, 10.5, 29.0], "elements": "O Si O Si O O O O O O Si O Si O O O O Si O Si O O O Si O O Si O O O O Si Si Si O O Si O Si O O O O O O O Si Si Si O Si O Si Si O Si O O O O Si O Si Si O O O O O O Si O O Hf O O O O O O O Hf O O Hf O O Hf Hf Hf Hf O O O O O Hf O O O O O Hf O Hf Hf Hf O Hf O Hf Hf O O O Hf O Hf Hf O O O O Hf O O O O O O Hf O O Hf O O Hf O O Hf Hf O O O O O O O Al O O O Y O Al O Al O Al Y O Al O Al", "tags": "10001100010110110101101110011001111100011100111000100111100001000000010011211212221112221112221121211221212112211211211221221222211222112112221111111111111111111111", "positions_angstrom": [[1.586, 3.437, 10.248], [8.499, 0.38, 6.688], [6.005, 5.307, 8.28], [9.253, 5.872, 7.223], [6.187, 1.49, 12.635], [6.857, 3.984, 10.299], [2.183, 1.842, 8.469], [8.112, 10.235, 8.131], [0.698, 2.908, 6.548], [6.477, 8.873, 9.498], [9.8, 2.844, 7.396], [2.981, 5.782, 11.082], [1.023, 2.015, 9.589], [5.594, 0.103, 7.662], [2.912, 3.672, 12.429], [10.292, 10.3, 13.093], [1.512, 9.627, 8.137], [3.446, 9.134, 11.425], [10.091, 1.973, 8.732], [7.353, 8.507, 10.804], [4.265, 3.848, 9.938], [7.318, 10.379, 5.676], [6.556, 0.871, 10.107], [2.954, 4.169, 10.838], [6.863, 9.482, 11.975], [7.854, 5.862, 6.391], [1.434, 7.113, 6.374], [2.143, 9.599, 12.241], [2.878, 8.535, 10.043], [1.994, 0.681, 6.108], [9.397, 4.352, 7.762], [10.131, 10.581, 14.74], [1.041, 0.276, 12.195], [1.512, 3.168, 13.103], [9.3, 9.386, 15.456], [0.194, 3.926, 12.535], [5.011, 2.874, 6.473], [5.503, 6.865, 6.173], [4.252, 7.87, 6.181], [7.432, 6.791, 10.767], [6.384, 3.823, 14.47], [0.811, 0.819, 10.662], [9.069, 6.907, 8.486], [4.816, 9.271, 5.465], [10.324, 6.435, 13.437], [3.193, 6.265, 13.72], [9.045, 6.953, 10.09], [2.5, 8.381, 8.529], [2.096, 2.129, 6.864], [8.59, 2.023, 6.666], [3.95, 6.342, 12.325], [5.71, 4.23, 5.892], [5.738, 3.947, 9.157], [9.882, 5.338, 12.422], [9.915, 5.851, 10.842], [5.993, 0.349, 11.564], [7.083, 5.662, 17.423], [1.685, 7.072, 7.993], [0.053, 6.23, 6.255], [9.991, 10.393, 6.382], [1.025, 9.971, 6.607], [4.273, 7.928, 12.076], [6.66, 10.376, 8.844], [6.28, 5.552, 6.679], [3.852, 8.416, 7.648], [5.303, 1.534, 5.591], [3.381, 3.003, 6.439], [5.571, 2.79, 8.018], [1.128, 8.597, 5.779], [1.68, 1.585, 12.884], [5.718, 0.02, 6.039], [2.946, 6.941, 5.688], [1.625, 0.279, 19.516], [8.631, 9.572, 17.736], [6.837, 9.409, 21.351], [5.023, 6.29, 15.891], [6.734, 10.628, 17.644], [6.834, 4.162, 21.352], [10.357, 0.239, 17.626], [8.587, 3.836, 23.163], [8.586, 9.088, 23.164], [5.084, 5.276, 21.646], [5.152, 5.615, 19.423], [3.084, 3.239, 16.954], [8.599, 4.224, 17.813], [10.335, 9.41, 21.348], [1.593, 1.394, 23.111], [8.585, 10.525, 21.638], [3.549, 7.181, 19.118], [1.542, 4.524, 17.742], [3.033, 6.665, 15.652], [10.338, 1.436, 21.157], [5.087, 1.394, 23.11], [3.333, 4.163, 21.353], [4.973, 2.753, 19.029], [8.584, 0.291, 19.446], [5.087, 10.524, 21.639], [4.968, 0.247, 19.426], [1.584, 3.834, 23.171], [5.348, 8.156, 19.451], [6.749, 8.222, 17.287], [6.836, 6.686, 21.161], [3.335, 7.94, 22.742], [7.795, 6.571, 14.952], [3.335, 2.687, 22.738], [1.617, 9.434, 17.472], [10.336, 2.69, 22.739], [10.252, 8.24, 17.475], [10.427, 1.632, 19.05], [1.581, 9.087, 23.165], [1.586, 5.275, 21.645], [10.356, 6.98, 19.095], [1.171, 0.295, 15.352], [3.338, 1.44, 21.15], [8.55, 5.502, 19.525], [3.281, 1.644, 19.056], [5.081, 3.834, 23.166], [6.913, 6.89, 19.118], [2.652, 1.717, 15.673], [10.339, 4.159, 21.352], [8.579, 1.397, 23.108], [10.177, 5.65, 17.574], [1.592, 6.647, 23.114], [1.584, 10.526, 21.637], [6.958, 3.054, 17.435], [3.34, 6.69, 21.158], [3.334, 9.414, 21.356], [10.335, 6.686, 21.161], [8.588, 6.646, 23.116], [3.765, 8.685, 17.622], [6.794, 1.681, 18.961], [6.834, 1.437, 21.152], [5.087, 9.084, 23.164], [6.837, 7.938, 22.743], [4.319, 1.716, 14.736], [1.439, 5.534, 19.51], [10.336, 7.942, 22.74], [3.214, 5.824, 17.65], [8.545, 8.118, 19.224], [6.834, 2.689, 22.736], [8.588, 5.276, 21.643], [5.086, 6.643, 23.12], [8.702, 2.788, 19.216], [1.473, 5.486, 15.853], [8.988, 8.516, 10.551], [2.934, 0.616, 17.297], [1.292, 3.129, 14.736], [1.673, 8.059, 19.036], [10.12, 2.95, 15.481], [1.626, 2.861, 19.119], [10.436, 3.036, 17.233], [4.451, 10.4, 11.306], [10.207, 7.022, 15.527], [9.011, 4.283, 15.49], [5.676, 2.387, 13.982], [8.25, 4.939, 12.668], [6.605, 6.88, 16.154], [9.398, 1.521, 14.879], [6.865, 5.196, 11.531], [5.101, 4.364, 17.505], [5.373, 5.582, 12.248], [5.374, 9.435, 18.17], [1.772, 8.187, 15.836], [7.742, 4.883, 14.451]]}, "run_times": ["melt and quench of 2 cells with the learned potential PET-MAD, 64 runs (164 atoms): 2,008 to 5,995 s each on 4 vCPUs (AMD EPYC, Intel Xeon).", "r²SCAN relaxation, 128 runs (164 atoms): 88 to 833 s each on 16 vCPUs (AMD EPYC, Intel Xeon).", "HSE06 single point, 4 runs (164 atoms): 411 to 614 s each on 16 vCPUs (AMD EPYC)."]}